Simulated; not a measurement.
{"formula": "PbTe", "space_group": "Fm-3m", "property": "point defect", "of": {"defect": "Pb on Te's site"}, "method": {"name": "HSE06 supercell at one k-point, with the atoms relaxed from where r²SCAN+rVV10 left them after a search in PBEsol, and corrected for its size, with r²SCAN+rVV10's changes of energy in a larger supercell of 128 atoms", "program": "VASP 6.6.1, with our DFT code for the band gap and the permittivities, our DFT code for the step to the valence-band top, and pydefect 0.10.1 for the correction", "known_error": "This sort of defect wasn't checked systematically, but donors' levels deeper than 0.1 eV were 0.3 eV from measured ones on average, and anion vacancies' 0.5 eV; those tests had no larger supercell and no relaxation in the hybrid. Any check of this hybrid's levels against measurement, here or in the notes, used r²SCAN's step from the supercell's highest filled level to the valence-band top. None was repeated with the hybrid's own step, which is used here. That step is calculated in our DFT code, and is taken to be the same in VASP."}, "notes": ["Charges from +4 to −2 were calculated, in a supercell of 54 atoms whose images lie 13.8 Å apart. There, at one mean-value k-point, away from Γ, VASP relaxed 27 defect structures with PBEsol, and then, with r²SCAN+rVV10, the best at each charge that the defect held. A relaxation stops, often at its first step in the second functional, once it is predicted to gain under 4 meV more in the first or 8 meV in the second, and that gain is counted. One that runs out of steps may have up to 50 meV left. The size correction (after Kumagai and Oba) uses a static permittivity of over 200.", "The remaining notes are on the crystal's structure and ground state.", "The ground state's two gaps alone don't show whether spin–orbit coupling has inverted the bands.", "Without spin–orbit coupling, the gap in r²SCAN+rVV10 of a compound of Pb, Bi or Po can be far wider than the real one, as it is in PbTe and Bi₂Te₃.", "With spin–orbit coupling a gap in r²SCAN+rVV10 is usually too narrow, unless the bands are inverted, so it needn't be nearer the real one than the gap without."], "caution": "Some of these results are doubtful; see the notes after them.", "structure": {"cell": {"a": 6.492}, "sites": [["Pb", "4a", 0, 0, 0], ["Te", "4b", 0.5, 0.5, 0.5]], "relaxed_in": "r²SCAN+rVV10", "starting_structure": "a measured one from the Crystallography Open Database"}, "values": {"host_band_gap_eV": 1.15, "stable_charges": null, "transition_levels": [{"charges": "+4/-1", "above_valence_band_eV": null, "below_conduction_band_eV": null}, {"charges": "-1/-2", "above_valence_band_eV": 0.53, "below_conduction_band_eV": 0.62}], "capture_of_a_carrier": {"charge_before": -1, "captures": "electron", "zero_phonon_line_eV": 0.62, "relaxation_energy_eV": 0.11, "mean_phonon_energy_meV": null, "huang_rhys_factor": null, "classical_barrier_to_nonradiative_capture_eV": null, "emission_peak_if_radiative_eV": 0.51, "emission_width_at_300_K_eV": 0.17}}, "ground_state": {"method": "r²SCAN+rVV10", "program": "our DFT code", "energy_above_hull_meV_per_atom": 0, "magnetic_order": "none"}, "notes_on_the_results": {"notes": ["VASP then relaxed the perfect cell and seven of the defect's structures in HSE06, on the same lattice but without dispersion forces. The perfect cell's atoms hardly moved. The valence-band top is the perfect cell's highest level, moved by HSE06's own step from its k-point to the true top, and the gap of 1.1 eV is HSE06's by our DFT code. These values leave out spin–orbit coupling, which narrows the ground state's gap by 0.93 eV. The step from the perfect cell's highest filled level to the valence-band top is 0.33 eV, by two HSE06 runs in our DFT code on r²SCAN+rVV10's structures: the perfect supercell at its one k-point, and the crystal's own cell on a k-mesh. Having only one k-point shifts that level, usually downwards through the exact exchange, and counting the step from it cancels that error.", "The study in r²SCAN has these doubts. The closed shell at a charge of 0 came out unstable beside a stable open one, from whose structure it wasn't started. So a lower form or spin of it may have been missed, and its energy and levels aren't settled. That charge may be the lowest in mid-gap, so the energy there isn't settled. The hybrid started only from its structures, so a level beside a charge of 0 isn't settled here either.", "With r²SCAN+rVV10, VASP also relaxed the states that are stable or nearly so in a larger supercell, of 128 atoms whose images lie 18.4 Å apart, and corrected them likewise. That changed their energies by −0.11 eV at +4, −0.01 eV at +3, +0.17 eV at +2, −0.17 eV at +1, −0.04 eV at 0, −0.01 eV at −1 and 0.00 eV at −2. HSE06 wasn't run in that cell, and its energies at those charges are given the same changes.", "As the Fermi level rises through the gap, the defect's charge seems to go from +4 to −1, then −2. (+4/−1) isn't settled, and came out 0.50 eV above the valence-band top and 0.65 eV below the conduction-band bottom. It takes more than one electron at once (negative U), and there the charge +3 lies 0.31 eV higher, +2 lies 0.43 eV higher, +1 lies 0.10 eV higher and 0 lies 0.10 eV higher. (−1/−2) lies 0.53 eV above the valence-band top and 0.62 eV below the conduction-band bottom.", "At a charge of −2, it has 6 Pb at 3.08 Å, where Te had 6 Pb at 3.25 Å. At a charge of −1, with one unpaired electron and 32% of the atoms' spin on one Pb, it has 6 Pb at 3.07 to 3.27 Å, where Te had 6 Pb at 3.25 Å. At a charge of +4, it has 3 Te at 3.03 to 3.07 Å and 3 Pb at 3.22 to 3.28 Å, where Te had 6 Pb at 3.25 Å (of which 3 Pb are now 4.96 to 5.01 Å away), and lies 2.1 Å off the site.", "At a charge of +2 it can rearrange, but the best such structure that was found misses being stable by 0.43 eV where it comes nearest: it has 3 Pb at 2.98 to 3.34 Å and 2 Te at 3.10 Å, where Te had 6 Pb at 3.25 Å (of which 3 Pb are now 4.29 to 4.49 Å away), and lies 1.6 Å off the site, and one Pb atom has moved 1.0 Å away from the defect's site.", "The defect's own relaxation in HSE06 gained 0.03 eV at +4, 0.04 eV at +3, 0.02 eV at +2, 0.03 eV at +1, 0.02 eV at 0, 0.02 eV at −1 and 0.00 eV at −2.", "At a charge of −1 the defect can capture an electron from the conduction-band bottom, which frees 0.62 eV. The atoms then move, by 8.7 amu^½ Å in mass-weighted distance, and give 0.11 eV to phonons, so the emission peaks at 0.51 eV. Of that relaxation, 0.03 eV is the correction for the cell's size, mostly for the ions' polarisation beyond it. The motion and its forces are only those within the cell. They relax too little within the cell for the phonons' energy to be told from noise, but by a classical estimate the band is 0.17 eV wide at half its height at 300 K. As it came, that energy is 13 meV, for a Huang–Rhys factor of 8.0, which is only for information. The two states' parabolas cross 0.61 eV up, which is the classical barrier to capture without light. Any error in HSE06's gap passes into these energies. With so little relaxation the barrier can't be told from noise either. In our one test, HSE06 put the emission of C in GaN 0.6 eV too low.", "No charge more positive than +4 was calculated, though it may reach one, so a level may be missing. At a charge of +4 it has moved so far that it is really an interstitial beside a vacancy. Only the nearest neighbours are listed, so longer bonds may be left out."]}, "run_times": {"this_property": ["Our DFT code, r²SCAN single point, 2 runs (2 atoms): 3 s (8×8×8 k-mesh) and 6 s (5×5×5 k-mesh) on 4 vCPUs (Intel Xeon).", "Our DFT code, r²SCAN single point with band energies, 3 runs (2 atoms): from 3 s (5×5×5 k-mesh, bands at 47 k-points) to 5 s (5×5×5 k-mesh, bands at 13 k-points) on 4 vCPUs, summing to 12 s.", "Our DFT code, HSE06 single point with band energies (2 atoms, 6×6×6 k-mesh, bands at 1 k-point): 8 s on 16 vCPUs (AMD EPYC).", "Our DFT code, r²SCAN DFPT Γ-point phonons, permittivity and Born charges with their ground state (2 atoms, 7×7×7 k-mesh, 11×11×11 k-mesh for the density and further k-points of its own for the field's response): 38 s on 4 vCPUs (AMD EPYC).", "Our DFT code, r²SCAN DFPT Γ-point phonons with their ground state (2 atoms, 11×11×11 k-mesh): 12 s on 4 vCPUs (AMD EPYC).", "pydefect, finite-size charge corrections, 41 runs: 2 to 3 s each on 4 vCPUs, summing to 86 s.", "Our DFT code, HSE06 single point of the perfect supercell for the step to the valence-band top (54 atoms, 1 k-point): 22 s on 16 vCPUs (Intel Xeon).", "Our DFT code, HSE06 single point with band edges for the step to the valence-band top (2 atoms, 392 k-points): 8 s on 16 vCPUs (Intel Xeon).", "Its runs, timed or not, include those on the perfect crystal, and the semilocal search for the defect's structures."]}}